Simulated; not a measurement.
{"formula": "RbLa2Br6", "space_group": "C2/m", "property": "a calculation that gave no result", "of": {"calculation": "magnetocrystalline anisotropy", "settings": {"functional": "r2SCAN", "self-consistent": false}}, "method": {"name": "magnetocrystalline anisotropy, for the crystal as relaxed in r²SCAN+rVV10", "program": "dft"}, "notes": ["The remaining notes are on the crystal's structure and ground state.", "r²SCAN+rVV10 can choose the wrong magnetic order, or give one to a crystal that really has none."], "caution": "The crystal's structure or ground state is in some doubt; see the notes after the results.", "structure": {"cell": {"a": 7.139, "b": 10.198, "c": 8.294, "beta": 100.42}, "sites": [["Rb", "2a", 0, 0, 0], ["La", "4h", 0, 0.2526, 0.5], ["Br", "4i", 0.2276, 0, 0.4009], ["Br", "8j", 0.1905, 0.317, 0.2128]], "relaxed_in": "r²SCAN+rVV10", "starting_structure": "a calculated one from the Alexandria database"}, "ground_state": {"method": "r²SCAN+rVV10", "program": "dft", "energy_above_hull_meV_per_atom": 43, "magnetic_order": "antiferromagnetic"}, "notes_on_the_results": {"notes": ["The anisotropy is not settled, since second variation couldn't be solved, and self-consistent runs alone aren't made for an order of so low a symmetry. The finest k-mesh has 32 points, with a smearing of 0.05 eV.", "The remaining notes are on the crystal's structure and ground state.", "In its magnetic order, a distortion strains the crystal by up to 0.3% and shifts atoms by up to 0.03 Å, which is averaged out in the structure that is given.", "In r²SCAN+rVV10, a gap as narrow as this crystal's is often half the real one, or less."]}, "run_times": {"this_calculation": ["r²SCAN single point with force-theorem magnetic anisotropy, stopped by an error (18 atoms, 32 k-points, spin-polarised): 1.8 min on 16 vCPUs (Intel Xeon).", "r²SCAN single point (18 atoms, 32 k-points, spin-polarised): 35 s on 16 vCPUs (Intel Xeon).", "pymatgen, Ewald sums of magnetic dipoles: 1 s on 4 vCPUs (AMD EPYC).", "Together these used 38 vCPU-minutes."]}}